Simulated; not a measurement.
{"formula": "K2CeAcTe4", "space_group": "P2/m", "property": "refractive index and optical absorption", "method": {"name": "r²SCAN+rVV10 by independent particles, moved to HSE06's gap, without excitons, local fields, phonons or spin–orbit coupling", "program": "dft", "known_error": "We have no test on magnets, and in our tests on 54 other crystals with direct gaps over 1.2 eV, it missed the refractive index measured below the gap by 3% on average."}, "notes": ["Spin–orbit coupling, which is left out, splits a partly filled f shell, and may change the gap and this spectrum markedly.", "The onsets share the error of HSE06's gap. We have no test on such magnets, and in our tests on 44 magnetic insulators of 3d metals HSE06 missed the measured gap by 0.7 eV on average.", "The remaining notes are on the crystal's structure and ground state.", "r²SCAN leaves the 4f electron of trivalent Ce at the Fermi level, which can make an insulator a metal. A partly filled 4f shell has several states in r²SCAN, and a calculation can end in one that is up to 0.1 eV per atom above the lowest.", "r²SCAN+rVV10 can choose the wrong magnetic order, or give one to a crystal that really has none."], "caution": "Some of these results are doubtful; see the notes after them.", "values": {"refractive_index_at_long_wavelengths": 2.25, "electronic_permittivity": 5.07, "refractive_index_at_589_nm": 2.38, "refractive_index_at_589_nm_by_polarisation": {"perpendicular to the ab plane": 2.28, "along b": 2.43, "along a": 2.43}, "birefringence_at_long_wavelengths": 0.118, "birefringence_at_589_nm": 0.156, "abbe_number": null, "onset_of_direct_absorption_at_1_per_μm_eV": 3.32, "onset_above_band_gap_eV": 0.96, "onset_of_direct_absorption_at_10_per_μm_eV": 3.88, "direct_absorption_at_589_nm_per_μm": 0, "efficiency_of_an_ideal_solar_cell_0.5_μm_thick_by_direct_absorption_percent": 3.6}, "structure": {"cell": {"a": 8.201, "b": 4.734, "c": 8.538, "beta": 108.67}, "sites": [["K", "1a", 0, 0, 0], ["K", "1e", 0.5, 0.5, 0], ["Ce", "1f", 0, 0.5, 0.5], ["Ac", "1g", 0.5, 0, 0.5], ["Te", "2m", 0.2317, 0, 0.7203], ["Te", "2n", 0.2494, 0.5, 0.2743]], "relaxed_in": "r²SCAN+rVV10", "starting_structure": "a calculated one from the Alexandria database"}, "ground_state": {"method": "r²SCAN+rVV10", "program": "dft", "energy_above_hull_meV_per_atom": 4, "magnetic_order": "antiferromagnetic"}, "notes_on_the_results": {"notes": ["Every transition is moved up by 1.29 eV, which makes the least direct gap 2.36 eV, as in HSE06. That is also its band gap.", "The transition across r²SCAN+rVV10's least direct gap is forbidden or nearly so: its Kane energy 2|p|²/m is under 0.01 eV. The first transition at that point whose mean Kane energy is 1 eV or more lies 2.14 eV higher.", "Direct absorption that is under 1 per μm, but can still matter in a thick piece, begins at the least direct gap of 2.36 eV.", "Some polarisation reaches 1 per μm at 3.30 eV, and at 3.40 eV all of them do, a spread of 0.10 eV. The first polarisation lies along b and the last perpendicular to the ab plane, 90° apart.", "Up to 9 eV, the mean ε₂, smoothed by 0.1 eV, has peaks of 7.5 at 4.4 eV and 9.2 at 6.6 eV.", "The mean index rises by 0.1129 from 656 to 486 nm, for an Abbe number of 12.2, which doesn't count, since the crystal absorbs at or near those wavelengths.", "Sunlight (AM1.5G) offers 8.0 mA/cm² above the band gap of 2.36 eV, of which a film 500 nm thick on a mirror, with no reflection at its front, absorbs 1.9. With only the radiative loss of a perfect absorber with that gap, a film's efficiency would be 3.6%. That is as uncertain as the absorption near the edge.", "The shift exceeds the gap that it corrects, so the strength of the absorption near the edge is uncertain. Where that absorption is strong, the index is uncertain too, even at long wavelengths. In a magnet one shift for all transitions is crude, and those within an ion's own shell, which colour many such crystals, are missing. If p, d or f levels of Te form a band edge, spin–orbit coupling mixes them, which can brighten a weak or forbidden transition, though not one that parity forbids, and can shrink the spread between polarisations. r²SCAN+rVV10 misplaces the f levels of Ce, so the transitions from or to them are unreliable.", "The remaining notes are on the crystal's structure and ground state.", "Beside the open 4f shell of trivalent Ce, the gap in r²SCAN+rVV10 usually opens at the 4f levels, and one of this size was typically a third of HSE06's in our tests."]}, "run_times": {"this_property": ["HSE06 single point with band energies (16 atoms, 6 k-points, bands at 4 k-points, spin-polarised): 7.6 min on 32 vCPUs (Intel Xeon).", "r²SCAN+rVV10 single point with independent-particle optics, 2 runs (16 atoms, 60 k-points, spin-polarised): 47 s (1 k-point for the optics, 77 empty bands) and 44 min (153 empty bands, k·p interpolation between the k-points) on 16 vCPUs.", "Together these used 16 vCPU-hours."]}}